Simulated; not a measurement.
{"formula": "Ca2ZnAsN", "space_group": "P2_1/m", "property": "Seebeck coefficient against doping and temperature", "of": {"carriers": "electrons"}, "method": {"name": "Boltzmann equation at a constant relaxation time, on r²SCAN's bands with spin–orbit coupling", "program": "The DFT code and BoltzTraP2 26.3.1", "known_error": "In our only tests with gaps over 1 eV in r²SCAN, on three oxides and TiCoSb, whose gaps reach 2.2 eV, it fell short of all 14 measured coefficients, typically by a third."}, "notes": ["BoltzTraP2 interpolated the bands from 655 k-points that symmetry leaves distinct, and misses further points near the edges by about 2 meV.", "Each mass is that of one parabolic band with as many electrons and the same conductivity or Seebeck coefficient. Those are of the electrons alone, and count the undoped crystal's own among them.", "The values without an axis are for grains of all orientations side by side. In so low a symmetry the axes are the conductivity's principal ones, which are found anew at each doping and temperature.", "While one sign of carrier conducts, the coefficient depends on how the relaxation time changes with energy, and not on its length. The second set of values has scattering in proportion to the density of states, which in doped crystals missed measurements by more, nearly always falling short, and sometimes had the wrong sign.", "The highest power factor is sought among the dopings of 10¹⁷ to 10²¹ per cm³ that give the coefficient the carriers' own sign, and leave the Fermi level within 0.5 eV of the gap.", "Doping only moves the Fermi level in the static crystal's bands, which is crude at 10²¹ per cm³. Phonon drag and polarons are left out, and whether the crystal can be so doped or so heated isn't calculated."], "caution": "Some of these results are doubtful; see the notes after them.", "values": {"net_doping_per_cm3": [1e+18, 1e+19, 1e+20, 1e+21], "seebeck_coefficient_microvolt_per_K": {"300 K": [-616, -419, -228, -80], "600 K": [-707, -510, -313, -132], "900 K": [-408, -550, -358, -167]}, "seebeck_coefficient_with_scattering_by_density_of_states_microvolt_per_K": {"300 K": [-550, -353, -166, -48], "600 K": [-647, -452, -258, -97], "900 K": [346, -465, -313, -136]}, "seebeck_coefficient_by_axis_microvolt_per_K": {"best conducting": {"300 K": [-623, -425, -234, -87], "600 K": [-717, -519, -323, -141], "900 K": [-229, -555, -367, -175]}, "second": {"300 K": [-616, -418, -228, -78], "600 K": [-705, -507, -311, -128], "900 K": [-674, -550, -353, -162]}, "third": {"300 K": [-605, -407, -216, -64], "600 K": [-690, -492, -296, -117], "900 K": [-589, -538, -343, -155]}}, "conductivity_over_relaxation_time_1e18_per_ohm_m_s": {"300 K": [0.03, 0.3, 3.0, 24], "600 K": [0.025, 0.25, 2.5, 22], "900 K": [0.03, 0.22, 2.2, 20]}, "conductivity_over_relaxation_time_by_axis_1e18_per_ohm_m_s": {"best conducting": {"300 K": [0.039, 0.39, 3.9, 34], "600 K": [0.035, 0.35, 3.4, 32], "900 K": [0.051, 0.32, 3.1, 29]}, "second": {"300 K": [0.03, 0.3, 3.0, 24], "600 K": [0.025, 0.25, 2.5, 21], "900 K": [0.024, 0.21, 2.1, 19]}, "third": {"300 K": [0.021, 0.21, 2.0, 14], "600 K": [0.016, 0.16, 1.5, 12], "900 K": [0.015, 0.13, 1.2, 11]}}, "undoped_seebeck_coefficient_microvolt_per_K": {"600 K": 505, "900 K": 364}, "undoped_seebeck_coefficient_with_scattering_by_density_of_states_microvolt_per_K": {"600 K": 844, "900 K": 573}, "undoped_seebeck_coefficient_by_axis_microvolt_per_K": {"best conducting": {"600 K": 692, "900 K": 491}, "second": {"600 K": -134, "900 K": -93}, "third": {"600 K": -148, "900 K": -162}}, "undoped_conductivity_over_relaxation_time_1e18_per_ohm_m_s": {"600 K": 0.00064, "900 K": 0.031}, "undoped_conductivity_over_relaxation_time_by_axis_1e18_per_ohm_m_s": {"best conducting": {"600 K": 0.0015, "900 K": 0.073}, "second": {"600 K": 0.00024, "900 K": 0.011}, "third": {"600 K": 0.00019, "900 K": 0.0082}}, "undoped_carriers_of_each_sign_per_cm3": {"600 K": 5400000000000000.0, "900 K": 2.9e+17}, "fermi_level_above_the_conduction_band_bottom_eV": {"300 K": [-0.12, -0.06, 0.01, 0.12], "600 K": [-0.3, -0.18, -0.06, 0.1], "900 K": [-0.5, -0.32, -0.14, 0.07]}, "conductivity_mass_in_electron_masses": {"300 K": [0.93, 0.93, 0.95, 1.2], "600 K": [1.1, 1.1, 1.1, 1.3], "900 K": [1.3, 1.3, 1.3, 1.4]}, "seebeck_mass_in_electron_masses": {"300 K": [2.6, 2.6, 2.6, 2.8], "600 K": [2.6, 2.6, 2.6, 2.6], "900 K": [2.5, 2.5, 2.5, 2.4]}, "highest_power_factor_over_relaxation_time_1e10_W_per_m_K2_s": {"300 K": 19, "600 K": 40, "900 K": 55}, "doping_at_that_power_factor_per_cm3": {"300 K": 4e+20, "600 K": 6e+20, "900 K": 9e+20}, "seebeck_coefficient_at_that_power_factor_microvolt_per_K": {"300 K": -138, "600 K": -166, "900 K": -174}, "gap_of_these_bands_eV": 1.02}, "structure": {"cell": {"a": 6.676, "b": 3.842, "c": 7.996, "beta": 107.52}, "sites": [["Ca", "2e", 0.1767, 0.25, 0.3725], ["Ca", "2e", 0.191, 0.25, 0.9661], ["Zn", "2e", 0.5339, 0.25, 0.7497], ["As", "2e", 0.6931, 0.25, 0.3034], ["N", "2e", 0.8327, 0.25, 0.8286]], "relaxed_in": "r²SCAN", "starting_structure": "a calculated one from the Alexandria database"}, "ground_state": {"method": "r²SCAN", "program": "dft", "energy_above_hull_meV_per_atom": 0, "magnetic_order": "none"}, "notes_on_the_results": {"notes": ["The undoped crystal's own electrons and holes change the coefficient by 10 μV/K or more up to 10¹⁸ per cm³ at 900 K, and the second set's often at heavier doping and lower temperature too. Those values hang on the gap, and on giving electrons and holes the same relaxation time. r²SCAN usually makes a gap too narrow. HSE06 gives these bands a gap of 1.45 eV.", "The bands have a gap of 1.02 eV, against a gap of 1.02 eV without spin–orbit coupling.", "Within 0.3 eV of their bottom, the conduction bands have minima at a point near k = (0.3, 0.5, −0.19) (2 valleys, shared by 2 bands). Here k is in the reciprocal axes of the conventional cell. Valleys with a barrier of under 15 meV between them count as one.", "The undoped values hang on the gap, and the coefficient above all on the assumption that electrons and holes have the same relaxation time. At 600 K they hold only for a perfect crystal, since a real one's defects can outnumber so few carriers. At 600 K the coefficient can be tens of μV/K off, since the sums count no state over 18 kT from the Fermi level. At 300 K the gap is too wide for the sums to give them.", "The remaining notes are on the crystal's structure and ground state.", "At its size, the gap in r²SCAN is typically 20 to 40% too narrow, by our tests, and can be under half the real one."]}, "run_times": {"this_property": ["r²SCAN+SOC single point with band energies, 4 runs (10 atoms, 50 k-points): from 14 s (bands at 63 k-points) to 53 s (bands at 292 k-points) on 16 vCPUs (AMD EPYC), summing to 2.3 min.", "BoltzTraP2, band interpolation and Boltzmann transport (10 atoms, 7 bands, 655 irreducible k-points): 22 s on 4 vCPUs (AMD EPYC).", "BoltzTraP2, band interpolation and search for valleys (10 atoms, 7 bands, 655 irreducible k-points): 18 s on 4 vCPUs (AMD EPYC).", "Together these used 39 vCPU-minutes."]}}